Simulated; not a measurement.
{"formula": "MgRh6Sb4", "space_group": "P-6m2", "property": "Bader charges", "method": {"name": "r²SCAN, with Bader's analysis of the density", "program": "our DFT code", "known_error": "In our tests on over 100 crystals, our DFT code's and VASP's mean charges of an element differed by 0.01 e in the median, and by about 0.3 e at most, in perchlorates, where our DFT code's match a calculation with all the electrons."}, "notes": ["Sites are numbered by element in the order of the structure's list, and are given only where an element's atoms differ by 0.05 e or more.", "A Bader charge is not an oxidation state: in a salt it's usually smaller, and in an alloy it also counts how the atoms share the space.", "Our own script averages the atoms' charges, and gives any maximum of the density on a bond between two like atoms of a non-metal or metalloid to those atoms.", "Electrons between the atoms, as in an electride, count as an atom's unless the density has a maximum there.", "The values leave out spin–orbit coupling."], "structure": {"cell": {"a": 7.693, "c": 3.811}, "sites": [["Mg", "1a", 0, 0, 0], ["Rh", "3j", 0.5342, 0.4658, 0], ["Rh", "3k", 0.1957, 0.8043, 0.5], ["Sb", "1c", "1/3", "2/3", 0], ["Sb", "3k", 0.8128, 0.1872, 0.5]], "relaxed_in": "r²SCAN", "starting_structure": "a calculated one from the Alexandria database"}, "values": {"mean_charges_e": {"Mg": 1.62, "Rh": -0.49, "Sb": 0.34}, "charges_of_unlike_sites_e": {"Rh1": -0.38, "Rh2": -0.61, "Sb1": 0.58, "Sb2": 0.26}, "mean_basin_volumes_Å3": {"Mg": 7.1, "Rh": 18.4, "Sb": 19.4}}, "ground_state": {"method": "r²SCAN", "program": "our DFT code", "energy_above_hull_meV_per_atom": 69, "magnetic_order": "none"}, "run_times": {"this_property": ["Our DFT code, r²SCAN single point with Bader charges (11 atoms, 637 k-points): 47 s on 4 vCPUs (AMD EPYC)."]}}